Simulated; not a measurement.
{"formula": "Ti3Fe4Zn", "space_group": "P4/mmm", "property": "magnetocrystalline anisotropy and orbital moments", "method": {"name": "r²SCAN with spin–orbit coupling, in the projected form, by second variation, summed by tetrahedra", "program": "dft", "known_error": "On 20 ferromagnetic metals in our tests, given their measured structures and orders, it had the measured easy direction for 16 and the anisotropy constant within a factor of two for 10, but another order can reverse its sign. r²SCAN has no unique form for spins that can tilt. On 60 random magnets with small cells, in the DFT code but with smearing, older PAW data and coarser k-meshes, the spin–orbit part in its multicollinear form, which we trust less, differed from the projected form's by a median of 21%, and had the other sign for 6. In the projected form, second variation came within 10% of self-consistent runs for 56 of the 58 of those that had both."}, "notes": ["The anisotropy field is 2K/M, the magnetic hardness is √(K/μ₀M²), and the bound on the energy product is for a coercivity as large as that field.", "The anisotropy is for 0 K, and includes the dipolar energy. We haven't tested the orbital moments against measurements.", "An element's sites are numbered as they come in the structure.", "The remaining notes are on the crystal's structure and ground state.", "r²SCAN puts the magnetic metals Cr, Fe and Co too low in energy beside many of their compounds, so one that has been made can seem unstable, most of all where that element is among its competing phases.", "r²SCAN can give a metal moments that are too large, or that the real one lacks, and can choose the wrong order."], "structure": {"cell": {"a": 3.045, "c": 11.619}, "sites": [["Ti", "1a", 0, 0, 0], ["Ti", "2g", 0, 0, 0.2556], ["Fe", "2h", 0.5, 0.5, 0.1287], ["Fe", "2h", 0.5, 0.5, 0.3818], ["Zn", "1b", 0, 0, 0.5]], "relaxed_in": "r²SCAN", "starting_structure": "a calculated one from the Alexandria database"}, "values": {"anisotropy_constant_MJ_per_m3": 0.56, "anisotropy_energy_meV_per_magnetic_atom": 0.093, "easy_axis": "c", "direction_is_clear_of_the_k_point_error": true, "anisotropy_field_T": 2.9, "magnetic_hardness_parameter": 1.72, "bound_on_the_energy_product_kJ_per_m3": 47, "spin_magnetisation_T": 0.48, "orbital_moments_μB": {"spins along c": {"Ti1": -0.023, "Ti2": -0.024, "Fe1": 0.046, "Fe2": 0.06, "Zn": -0.003}, "spins along a": {"Ti1": -0.022, "Ti2": -0.022, "Fe1": 0.044, "Fe2": 0.061, "Zn": -0.002}}}, "ground_state": {"method": "r²SCAN", "program": "dft", "energy_above_hull_meV_per_atom": 116, "magnetic_order": "ferrimagnetic"}, "notes_on_the_results": {"notes": ["Spin–orbit coupling is added to the collinear state by second variation. In r²SCAN the spin moments within atomic spheres are Ti1 −0.94, Ti2 −0.95, Fe1 2.04, Fe2 2.52, Zn −0.09 μB. The magnetic atoms are taken to be those of Fe1 and Fe2.", "The easy axis is c. Spins at right angles to it, along a, cost 0.093 meV per magnetic atom more, so K = 0.56 MJ/m³, to within about 0.02 from the k-points and how they are summed.", "In meV per magnetic atom, the energy along a less that along c is made of +0.098 from spin–orbit coupling in second variation with smearing, −0.007 from removing the smearing and +0.002 from the dipolar fields between the atoms (without a sample's shape). Half the change in each element's spin–orbit energy is Ti +0.009, Fe +0.082, Zn +0.004. That splits what two elements cause together equally between them, and would add up to the first part if second order were exact.", "Orbital moments are means over a site's atoms, projected on orthogonalised (Löwdin) atomic orbitals, in second variation, and positive where parallel to the atom's spin.", "The dipolar part is summed over the spin density of the run without spin–orbit coupling. It leaves out each atom's field on itself, taking an atom to be all the points that lie nearest to it.", "In its projected form, r²SCAN sees the spin density only along the direction that is being tested, so a tilt of the spins away from that direction has no exchange field.", "The finest k-mesh has 3,456 points. The directions' energies are summed on it by tetrahedra, which have no smearing but converge more slowly with the k-mesh. The density, the spin and orbital moments and the elements' shares have a Gaussian smearing of 0.1 eV. The PAW data and the cutoff, of 561 eV, are the defaults of the DFT code."]}, "run_times": {"this_property": ["r²SCAN single point (8 atoms, 432 k-points, spin-polarised): 44 s on 4 vCPUs (Intel Xeon).", "NumPy and SciPy, dipolar sum over the spin density: 6 s on 4 vCPUs (Intel Xeon).", "r²SCAN single point with force-theorem magnetic anisotropy, continued from the converged state (8 atoms, 432 k-points, 3,456-point k-mesh for the non-self-consistent bands, spin-polarised): 6.0 min on 4 vCPUs (Intel Xeon).", "Together these used 27 vCPU-minutes."]}}